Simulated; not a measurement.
{"formula": "Rh2Au3Zn4", "space_group": "P-3m1", "property": "Bader charges", "method": {"name": "r²SCAN, with Bader's analysis of the density", "program": "our DFT code", "known_error": "In our tests on over 100 crystals, our DFT code's and VASP's mean charges of an element differed by 0.01 e in the median, and by about 0.3 e at most, in perchlorates, where our DFT code's match a calculation with all the electrons."}, "notes": ["Sites are numbered by element in the order of the structure's list, and are given only where an element's atoms differ by 0.05 e or more.", "A Bader charge is not an oxidation state: in a salt it's usually smaller, and in an alloy it also counts how the atoms share the space.", "Our own script averages the atoms' charges, and gives any maximum of the density on a bond between two like atoms of a non-metal or metalloid to those atoms.", "Electrons between the atoms, as in an electride, count as an atom's unless the density has a maximum there.", "The values leave out spin–orbit coupling."], "structure": {"cell": {"a": 4.304, "c": 8.268}, "sites": [["Rh", "2d", "1/3", "2/3", 0.2064], ["Au", "1a", 0, 0, 0], ["Au", "2d", "1/3", "2/3", 0.5783], ["Zn", "2c", 0, 0, 0.3233], ["Zn", "2d", "1/3", "2/3", 0.891]], "relaxed_in": "r²SCAN", "starting_structure": "a calculated one from the Alexandria database"}, "values": {"mean_charges_e": {"Rh": -0.37, "Au": -0.52, "Zn": 0.57}, "charges_of_unlike_sites_e": {"Au1": -0.62, "Au2": -0.46}, "mean_basin_volumes_Å3": {"Rh": 16.6, "Au": 18.7, "Zn": 10.8}}, "ground_state": {"method": "r²SCAN", "program": "our DFT code", "energy_above_hull_meV_per_atom": 59, "magnetic_order": "none"}, "run_times": {"this_property": ["Our DFT code, r²SCAN single point with Bader charges (9 atoms, 882 k-points): 55 s on 4 vCPUs (Intel Xeon)."]}}